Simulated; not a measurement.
{"formula": "MgRh2O4", "space_group": "Pnma", "property": "Bader charges", "method": {"name": "r²SCAN, with Bader's analysis of the density", "program": "our DFT code", "known_error": "In our tests on over 100 crystals, our DFT code's and VASP's mean charges of an element differed by 0.01 e in the median, and by about 0.3 e at most, in perchlorates, where our DFT code's match a calculation with all the electrons."}, "notes": ["Sites are numbered by element in the order of the structure's list, and are given only where an element's atoms differ by 0.05 e or more.", "A Bader charge is not an oxidation state: in a salt it's usually smaller, and in an alloy it also counts how the atoms share the space.", "Our own script averages the atoms' charges, and gives any maximum of the density on a bond between two like atoms of a non-metal or metalloid to those atoms.", "The remaining notes are on the crystal's structure and ground state.", "In our tests on compounds of Rh, Ir, Pd, Pt or Au with oxygen or a halogen, the gap in r²SCAN was typically 30 to 50% narrower than HSE06's, which may itself be too wide."], "structure": {"cell": {"a": 9.072, "b": 2.975, "c": 10.435}, "sites": [["Mg", "4c", 0.236, 0.25, 0.156], ["Rh", "4c", 0.0439, 0.25, 0.3782], ["Rh", "4c", 0.103, 0.25, 0.9017], ["O", "4c", 0.1027, 0.25, 0.5695], ["O", "4c", 0.3143, 0.25, 0.8213], ["O", "4c", 0.3856, 0.25, 0.5479], ["O", "4c", 0.4204, 0.25, 0.2797]], "relaxed_in": "r²SCAN", "starting_structure": "a guess, made by putting other elements into another crystal's structure, and relaxing or resizing it with learned potentials"}, "values": {"mean_charges_e": {"Mg": 1.77, "Rh": 1.32, "O": -1.1}, "charges_of_unlike_sites_e": {"O1": -1.1, "O2": -1.11, "O3": -1.18, "O4": -1.02}, "mean_basin_volumes_Å3": {"Mg": 4.9, "Rh": 11.7, "O": 10.5}}, "ground_state": {"method": "r²SCAN", "program": "our DFT code", "energy_above_hull_meV_per_atom": 59, "magnetic_order": "none"}, "notes_on_the_results": {"notes": ["The remaining notes are on the crystal's structure and ground state.", "The crystal lies 59 meV per atom above another structure of this formula, a measured one (COD 1539065) in space group Fd-3m."]}, "run_times": {"this_property": ["Our DFT code, r²SCAN single point with Bader charges (28 atoms, 132 k-points): 13 s on 16 vCPUs (Intel Xeon)."]}}